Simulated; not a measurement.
{"formula": "K3Tl3SnO8", "space_group": "R-3m", "property": "refractive index and optical absorption", "method": {"name": "r²SCAN by independent particles, moved to HSE06's gap, without excitons, local fields, phonons or spin–orbit coupling", "program": "dft", "known_error": "In our tests on 54 crystals with direct gaps over 1.2 eV, it missed the refractive index measured below the gap by 3% on average, while Abbe numbers were about a quarter too high, and absorption near the edge was often only half the measured."}, "notes": ["If p, d or f levels of Tl form a band edge, spin–orbit coupling mixes them, which can brighten a weak or forbidden transition, though not one that parity forbids, and can shrink the spread between polarisations.", "The onsets share the error of HSE06's gap. In our tests on 31 oxides and halides of Zn, Cd, Ga, In, Ge, Sn or Sb, HSE06's gap was nearly always narrower than the measured one, by 0.55 eV on average.", "The remaining notes are on the crystal's structure and ground state.", "The gap of an oxide of Zn, Cd, In or tetravalent Sn in r²SCAN is often half the real one."], "structure": {"cell": {"a": 6.73, "c": 18.758}, "sites": [["K", "9d", 0.5, 0, 0.5], ["Tl", "9e", 0.5, 0, 0], ["Sn", "3a", 0, 0, 0], ["O", "6c", 0, 0, 0.2702], ["O", "18h", 0.1523, 0.8477, 0.0604]], "relaxed_in": "r²SCAN", "starting_structure": "a calculated one from the Alexandria database"}, "values": {"refractive_index_at_long_wavelengths": 1.99, "electronic_permittivity": 3.96, "refractive_index_at_589_nm": 2.08, "refractive_index_at_589_nm_by_polarisation": {"across c": 2.13, "along c": 1.96}, "birefringence_at_long_wavelengths": 0.144, "birefringence_at_589_nm": 0.168, "abbe_number": null, "onset_of_direct_absorption_at_1_per_μm_eV": 3.05, "onset_above_band_gap_eV": 0.75, "onset_of_direct_absorption_at_10_per_μm_eV": 3.61, "direct_absorption_at_589_nm_per_μm": 0, "efficiency_of_an_ideal_solar_cell_0.5_μm_thick_by_direct_absorption_percent": 4.9}, "ground_state": {"method": "r²SCAN", "program": "dft", "energy_above_hull_meV_per_atom": 1, "magnetic_order": "none"}, "notes_on_the_results": {"notes": ["Every transition is moved up by 0.85 eV, which makes the least direct gap 2.41 eV, as in HSE06. The band gap in HSE06 is 2.30 eV, and without phonons nothing is absorbed between the two.", "The transition across r²SCAN's least direct gap, at Γ, is forbidden or nearly so: its Kane energy 2|p|²/m is under 0.01 eV. The first transition at that point whose mean Kane energy is 1 eV or more lies 0.70 eV higher.", "Direct absorption that is under 1 per μm, but can still matter in a thick piece, begins at the least direct gap of 2.41 eV.", "Some polarisation reaches 1 per μm at 2.92 eV, and at 3.11 eV all of them do, a spread of 0.20 eV. By axis, it is first reached at 2.92 eV across c and 3.11 eV along c.", "Up to 9 eV, the mean ε₂, smoothed by 0.1 eV, has peaks of 2.9 at 4.9 eV, 3.7 at 6.7 eV and 4.2 at 7.8 eV.", "The mean index rises by 0.0851 from 656 to 486 nm, for an Abbe number of 12.6, which doesn't count, since the crystal absorbs at or near those wavelengths.", "Sunlight (AM1.5G) offers 9.0 mA/cm² above the band gap of 2.30 eV, of which a film 500 nm thick on a mirror, with no reflection at its front, absorbs 2.7 by direct transitions. With only the radiative loss of a perfect absorber with that gap, a film's efficiency would be 4.9%."]}, "run_times": {"this_property": ["HSE06 single point (15 atoms, 4×4×4 k-mesh): 39 s on 16 vCPUs (Intel Xeon).", "r²SCAN single point with independent-particle optics (15 atoms, 108 k-points, 115 bands, k·p interpolation between the k-points): 58 s on 4 vCPUs (Intel Xeon).", "r²SCAN single point with independent-particle optics (15 atoms, 108 k-points, 1 k-point for the optics, 23 empty bands): 20 s on 4 vCPUs (Intel Xeon).", "Together these used 16 vCPU-minutes."]}}